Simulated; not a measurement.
{"fragment": "CH2CHC", "formula": "C3H3", "face": "Ir(100)", "about": "Part of a network of reactions for the thermal atomic layer deposition of Ir on itself. The slab was cut from the crystal at rev-vdW-DF2's lattice (a = 3.859 Å), and is 7.7 Å thick, with its lowest 60% of atoms held. In rev-vdW-DF2 its surface energy is 22% above that of the lowest face that was tried, (111). In rev-vdW-DF2's tests of this slab with Cl, CO and an adatom, a finer k-mesh than the energies' moved an energy of adsorption by up to 0.009 eV (0.5%), a wider cell (where the site was the same) by 0.02 eV (0.9%), and more held layers by 0.06 eV (3.3%), where the percentages are of those energies' mean size. This face is as it was cut. A real clean Ir(100) takes on a denser, nearly hexagonal top layer, which many adsorbates undo, and which wasn't calculated.", "method": "Plane-wave PAW DFT. rev-vdW-DF2 made the structures and vibrations, from starts that learned potentials proposed, and r²SCAN+rVV10, optB88-vdW and RPBE are single points on those structures. optB88-vdW is close kin to rev-vdW-DF2, so their agreement shows little, and RPBE has no dispersion, so it binds large fragments too weakly. A star marks what is adsorbed. Each fragment is alone in its cell on a clean face, where a film that grows is crowded and rough. Energies are electronic, with no zero-point energy unless they say so. The slab is Ir80, with its lowest 48 atoms held, in a cell of 1.19 nm² by 25 Å, with a dipole correction. Its k-mesh is 2×2 shifted for structures and 3×3 shifted for energies, which are extrapolated from a Gaussian smearing of 0.2 eV. Each energy had a search for lower electronic states. rev-vdW-DF2's also tested for a magnet, and the other methods have spin only where it found one. Free molecules and solids were relaxed in rev-vdW-DF2 too, in cells and meshes of their own, and each method has one cutoff for them and the slab. Atoms count as bonded within 1.22 times the sum of their covalent radii plus 0.1 Å, and hollows of different stacking aren't told apart. Wavenumbers are with the slab held still, so by the reduced mass the stretch of a bond to one of its atoms is too low, by up to about half where that atom is much the lighter.", "search": "The learned potential PET-MAD relaxed 112 starts, which were made by docking it at random sites. It then tried 64 changes to the lowest. Another learned potential relaxed 144 more starts. DFT relaxed 3 of the proposed structures.", "known_errors": ["Against 9 binding energies of H, O and small molecules on Ru, Rh and Ir, derived from measurements, the mean absolute error was 0.33 eV (29% of the mean size) in rev-vdW-DF2, 0.49 (43%) in r²SCAN+rVV10, 0.33 (29%) in optB88-vdW and 0.29 (25%) in RPBE. In rev-vdW-DF2, all of them were too strong. RPBE's error is mostly that of NH₃ and two alkanes, which it binds too weakly or not at all. In rev-vdW-DF2, 7 differences between them of over 0.2 eV (0.61 on average) were 25% off, and 100% had the right sign. So rev-vdW-DF2 missed our pass mark (0.2 eV and 25%, with differences under 50% off and 85% right in sign). Trends between faces are barely tested. No measured case had a halogen, a precursor or a large ligand, or was on Mo or a compound.", "A random 75 early fragments were searched again, about three times as hard and from another seed. In rev-vdW-DF2 that found a state over 0.1 eV lower (3% of a mean formation energy) in 6 of them, by at most 0.8 eV. The larger ones among them had had about 50 to 65 starts on PET-MAD, where later ones have 112."], "first_starts_that_became_something_else_on_PET-MAD": {"CH2CC* + H*": 2, "CHCHC* + H*": 1}, "formation_energy_eV": {"reaction": "3 CH4(g) → CH2CHC* + 4.5 H2(g)", "rev-vdW-DF2": 2.14, "r²SCAN+rVV10": 2.28, "optB88-vdW": 2.23, "RPBE": 3.25, "range": "1.11 eV, 45% of their mean size (0.14 eV without RPBE)", "signs": "agree"}, "in_rev-vdW-DF2": {"bonded": "C to 2 Ir; C to 1 Ir (×2)", "bonds_to_the_slab_Å": {"C1–Ir(s)": [1.97, 1.98], "C2–Ir(s)": [2.32], "C4–Ir(s)": [2.14]}, "own_bonds_Å": {"C1–C2": 1.43, "C2–H3": 1.1, "C2–C4": 1.45, "C4–H5": 1.09, "C4–H6": 1.09}, "bader_charge_e": -0.32, "bader_charges_e": {"C1": -0.33, "C2": -0.11, "H3": 0.08, "C4": -0.1, "H5": 0.07, "H6": 0.06}, "work_function_eV": {"clean": 5.81, "with_it": 5.3}, "d_band_centre_of_the_bonded_atoms_when_clean_eV": -2.02, "largest_move_of_a_slab_atom_Å": 0.17, "wavenumbers_cm-1": "123 212 289 319 438 485 596 754 817 956 970 1111 1156 1316 1410 2935 3022 3108", "poses_and_their_eV_above_it_on_the_structures_mesh": [["C to 2 Ir; C to 1 Ir (×2)", 0.0], ["C to 3 Ir; C to 1 Ir (×2)", 0.02], ["C to 2 Ir; C to 1 Ir (×2)", 0.25]], "structure_Å": "C1 0.00 0.00 1.23; C2 0.15 -1.22 1.97; H3 -0.74 -1.72 2.39; C4 1.47 -1.74 2.27; H5 2.25 -1.02 2.51; H6 1.51 -2.67 2.83; Ir(s) -1.40 0.83 0.11; Ir(s) 1.34 0.88 0.08; Ir(s) 1.38 -1.95 0.14"}, "run_times": ["a search for a fragment's poses with the learned potential PET-MAD (86 atoms): 498 s on 16 vCPUs (AMD EPYC).", "relaxations with a learned potential, and not DFT (86 atoms): 22 s on one shared H100.", "rev-vdW-DF2 relaxation of a slab, 4 runs (80 to 86 atoms): 58 to 557 s each on 16 vCPUs (Intel Xeon).", "rev-vdW-DF2 single point on a slab, with a search for lower electronic states, 4 runs (80 to 86 atoms): 29 to 641 s each on 16 vCPUs (AMD EPYC, Intel Xeon).", "r²SCAN+rVV10 single point on a slab, with a search for lower electronic states, 2 runs (80 to 86 atoms): 193 to 208 s each on 16 vCPUs (AMD EPYC).", "optB88-vdW single point on a slab, with a search for lower electronic states, 2 runs (80 to 86 atoms): 49 to 248 s each on 16 vCPUs (AMD EPYC, Intel Xeon).", "RPBE single point on a slab, with a search for lower electronic states, 2 runs (80 to 86 atoms): 56 to 118 s each on 16 vCPUs (AMD EPYC, Intel Xeon).", "rev-vdW-DF2 force constants of an adsorbate by finite differences in the DFT code (86 atoms): 1,010 s on 16 vCPUs (Intel Xeon)."]}